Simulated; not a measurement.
{"series": "NiAl(110) | 3 atomic planes of Ta-terminated rock-salt TaN(111) | another conductor", "what_changes": "that conductor, and with it the match of the lattices", "about": "These values are gathered from the members' own records, and the series may have further members that aren't given here. A pair of members is compared in the methods that have both. The methods disagree on it if two put it in opposite orders, each by more than any stated margin, and it's otherwise too close to tell if one is within that margin. Signs are counted likewise. A percentage is null where the mean size is within the margin. Agreement between methods doesn't show that they're right.", "quantities": [{"quantity": "the specific resistance at 300 K, in fΩ m²", "methods_and_checks": ["Landauer transmission at zero bias between perfect leads, by plane-wave DFT, with every method on one structure. The value is 1/G − (1/G₁ + 1/G₂)/2, where G₁ and G₂ are the ballistic conductances of the two leads alone. This method missed its lab check. On sharp joins of 27 pairs of elemental metals, the main method differed from the resistances measured in cold, mostly sputtered multilayers by a factor of 1.8 on average, with 16 too high, and several off by over threefold. A magnet counted by a quarter of the sum of its two spins' resistances. Without the 4 pairs that mix most in those samples the mean factor was 1.6. Where two pairs' measurements differ by over 75%, it ordered them rightly 83% of the time. Through a layer of h-BN it was many orders of magnitude under the one measurement, whose transferred sheet may not have been in clean contact. We found no usable measurement for a conducting liner, a residue or a compound's join."], "members": [{"member": "Mo(110)", "note": "6:5:4 cells of Mo:TaN:NiAl, with their closest rows of metal atoms 19° and 25° apart and strains of up to 3.6%. These values are for the TaN's ideal Ta face. The lowest form that we found with N moved out from beneath such a face (1 N at the lower face, where each plane has 5 sites) is 0.08 J/m² lower in r²SCAN (1.6% of that interface's work). Its resistance in fΩ m² is 2.18 in r²SCAN, 2.06 in PBEsol and 2.31 in LAK.", "r²SCAN": 2.08, "PBEsol": 2.0, "LAK": 2.18}, {"member": "NiAl(110)", "note": "8:11:8 cells of NiAl:TaN:NiAl, with their closest rows of metal atoms 8° apart and strains of up to 2.4%. Other forms, in r²SCAN: 1.59 (0.01 J/m² higher). These values are for the TaN's ideal Ta face. The lowest form that we found with N moved out from beneath such a face (1 N at the lower face, where each plane has 11 sites) is 0.01 J/m² higher in r²SCAN (0.3% of that interface's work).", "r²SCAN": 1.64, "PBEsol": 1.6, "LAK": 1.67}, {"member": "Ru(0001)", "note": "21:16:11 cells of Ru:TaN:NiAl, with their closest rows of metal atoms 11° apart and strains of up to 2.9%. These values are for the TaN's ideal Ta face. The lowest form that we found with N moved out from beneath such a face (1 N at the upper face, where each plane has 16 sites) is 0.06 J/m² higher in r²SCAN (1.3% of that interface's work).", "r²SCAN": 1.48, "PBEsol": 1.45, "LAK": 1.51}], "agreement": {"margin": 0.02, "all methods": {"on_each_member's_sign": {"agree": 3, "disagree": 0}, "on_each_pair's_order": {"agree": 3, "disagree": 0}}, "PBEsol against r²SCAN": {"on_each_member's_sign": {"agree": 3, "disagree": 0}, "on_each_pair's_order": {"agree": 3, "disagree": 0}, "mean_difference": -0.05, "mean_absolute_difference_as_percent_of_the_mean_size": 2.9, "mean_absolute_difference_in_changes_between_members_as_percent_of_their_mean_size": 8.3}, "LAK against r²SCAN": {"on_each_member's_sign": {"agree": 3, "disagree": 0}, "on_each_pair's_order": {"agree": 3, "disagree": 0}, "mean_difference": 0.0533, "mean_absolute_difference_as_percent_of_the_mean_size": 3.1, "mean_absolute_difference_in_changes_between_members_as_percent_of_their_mean_size": 11.7}}}, {"quantity": "the work of adhesion (the least, where several interfaces were parted), in J/m²", "methods_and_checks": ["Plane-wave DFT, at 0 K, with the other methods as single points. Works of adhesion missed our lab check, on 12 similar pairs, nearly all with Cu. Clean cells at 0 K differed from the measurements, most of which were made hot, by 99% of their size on average (10 too high)."], "members": [{"member": "Mo(110)", "note": "6:5:4 cells of Mo:TaN:NiAl, with their closest rows of metal atoms 19° and 25° apart and strains of up to 3.6%. These values are for the TaN's ideal Ta face. The lowest form that we found with N moved out from beneath such a face (1 N at the lower face, where each plane has 5 sites) is 0.08 J/m² lower in r²SCAN (1.6% of that interface's work). Parting that form where it has such N takes 4.58 J/m² in r²SCAN, counted to bare TaN that keeps the moved N, and not to the ideal bare face, which mostly lies higher.", "r²SCAN": 4.0, "PBEsol": 4.1, "RPBE": 3.39}, {"member": "NiAl(110)", "note": "8:11:8 cells of NiAl:TaN:NiAl, with their closest rows of metal atoms 8° apart and strains of up to 2.4%. These values are for the TaN's ideal Ta face. The lowest form that we found with N moved out from beneath such a face (1 N at the lower face, where each plane has 11 sites) is 0.01 J/m² higher in r²SCAN (0.3% of that interface's work).", "r²SCAN": 4.03, "PBEsol": 4.14, "RPBE": 3.4}, {"member": "Ru(0001)", "note": "21:16:11 cells of Ru:TaN:NiAl, with their closest rows of metal atoms 11° apart and strains of up to 2.9%. These values are for the TaN's ideal Ta face. The lowest form that we found with N moved out from beneath such a face (1 N at the upper face, where each plane has 16 sites) is 0.06 J/m² higher in r²SCAN (1.3% of that interface's work).", "r²SCAN": 4.17, "PBEsol": 4.29, "RPBE": 3.54}], "agreement": {"margin": 0.05, "all methods": {"on_each_member's_sign": {"agree": 3, "disagree": 0}, "on_each_pair's_order": {"agree": 2, "disagree": 0, "too_close_to_tell": 1}}, "PBEsol against r²SCAN": {"on_each_member's_sign": {"agree": 3, "disagree": 0}, "on_each_pair's_order": {"agree": 2, "disagree": 0, "too_close_to_tell": 1}, "mean_difference": 0.11, "mean_absolute_difference_as_percent_of_the_mean_size": 2.7, "mean_absolute_difference_in_changes_between_members_as_percent_of_their_mean_size": 11.8}, "RPBE against r²SCAN": {"on_each_member's_sign": {"agree": 3, "disagree": 0}, "on_each_pair's_order": {"agree": 2, "disagree": 0, "too_close_to_tell": 1}, "mean_difference": -0.623, "mean_absolute_difference_as_percent_of_the_mean_size": 15.3, "mean_absolute_difference_in_changes_between_members_as_percent_of_their_mean_size": 11.8}}}]}